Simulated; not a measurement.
{"formula": "GaH2Cl3", "space_group": "Cmcm", "property": "band gap", "method": {"name": "HSE06, without phonons or spin–orbit coupling, but for the values that name the coupling", "program": "dft"}, "notes": ["Coordinates of k are in the reciprocal axes of the conventional cell."], "values": {"band_gap_eV": 4.63, "gap_type": "direct", "valence_top_at": "zone-boundary point k = (0, 1, 0)", "conduction_bottom_at": "zone-boundary point k = (0, 1, 0)", "least_direct_gap_eV": 4.63, "band_gap_with_spin_orbit_eV": 4.63}, "structure": {"cell": {"a": 6.778, "b": 11.067, "c": 6.494}, "sites": [["Ga", "4c", 0, 0.0586, 0.25], ["H", "8g", 0.0551, 0.764, 0.25], ["Cl", "4c", 0, 0.2511, 0.25], ["Cl", "8e", 0.2315, 0, 0]], "relaxed_in": "r²SCAN+rVV10", "starting_structure": "a calculated one from the Alexandria database"}, "ground_state": {"method": "r²SCAN+rVV10", "program": "dft", "energy_above_hull_meV_per_atom": 32, "band_gap_eV": 3.63, "magnetic_order": "none"}, "notes_on_the_results": {"notes": ["The conduction bands are as low at a point near k = (0, 0.67, 0), to within 0.01 eV.", "Spin–orbit coupling doesn't change the gap in r²SCAN on this structure, and so is taken not to change HSE06's."], "on_the_method": {"known_error": "In our tests on ten ionic halides to which it gave 4 to 6 eV, HSE06 was 1.1 to 2.6 eV narrower than the measured band gap."}}, "run_times": {"this_property": ["HSE06 single point with band energies (12 atoms, 3×3×3 k-mesh, bands at 5 k-points): 16 s on 16 vCPUs (Intel Xeon).", "r²SCAN single point, 2 runs (12 atoms): 12 s (36 k-points) and 18 s (180 k-points) on 4 vCPUs (Intel Xeon).", "r²SCAN single point with band energies, 2 runs (12 atoms, 36 k-points): 12 s (bands at 4 k-points) and 27 s (bands at 70 k-points) on 4 vCPUs (Intel Xeon).", "r²SCAN+SOC single point with band energies (12 atoms, 36 k-points, with a search for the band edges over many further k-points): 13 s on 16 vCPUs (Intel Xeon).", "Together these used 12 vCPU-minutes.", "Of these, the runs added for a study of the band edges with spin–orbit coupling (methods run: r²SCAN, r²SCAN+SOC) used 8.1 vCPU-minutes.", "A calculation may also rest on runs that weren't added for it."]}}